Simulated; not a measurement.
{"material": "amorphous SiO₂/largely crystalline HfO₂ with an oxide layer of 50% Ag and 50% V", "family": "dipole layers between amorphous silica and largely crystalline hafnia", "design": {"dopant": "Ag", "codopant": "V", "share": 50}, "added_cations_1e14_per_cm2": {"Ag": 3.63, "V": 3.63}, "method": "Learned potentials made this structure. NEP89 quenched the two films, and PET-MAD relaxed them, and then, with every mass set to 25 u, melted the middle of the stack at 5000 K, held it at 3200 K for 4.5 ps, cooled it to 1400 K in 9 ps and then to 100 K, and relaxed it. r²SCAN at 500 eV (PAW, Γ point, dipole correction) then relaxed it for up to 12 steps, towards 0.12 eV/Å. Atoms tagged 0 stayed where the potentials put them, and those tagged 2 moved as one body. The undoped stacks' and crystalline oxides' values were calculated beforehand in the DFT code, with the same PAW files. A threshold shift is the vacuum step of a blank, which is the same stack with a layer of HfO₂, less this stack's.", "check_against_measurements": "This method missed its check: for six elements, differences between mean shifts were 0.32 V off, where 0.25 was allowed and predicting no change gives 0.44. That supports a large change's direction, and not its size. The other quantities are unchecked. No measured shift was compared for Ag. No measured shift was compared for V.", "limits": "There is no silicon channel, gate metal or fixed charge, and the layer was put at the interface by hand. The potentials have no explicit long-range electrostatics. PET-MAD's energies favour large dipoles more than r²SCAN's do, so it probably exaggerates differences between layers. The slab's free faces can set its gap. The melt's height is fixed by an assumed volume for each oxide, which the added thickness mostly repeats.", "note": "This is one small glass. Its step scatters from glass to glass by 0.6 to 1.2 V, depending on the layer, so only the mean of many is a prediction. A state's shares are as the DFT code divides it among the atoms, and another division would give other shares.", "zero_of_the_shifts": "The blank only adds HfO₂ to HfO₂, which should shift nothing, yet its vacuum step lies 0.26 ± 0.05 V from that of the stack with no layer, for an unknown cause. So the zero of these shifts is unsure by about that much, and those from the blank were mostly more negative than the measured ones.", "threshold_shift_of_all_cells_V": {"mean": -0.588, "standard_error": 0.077, "cells": 123, "mean_from_the_stack_with_no_layer": -0.32}, "r2SCAN": {"vacuum_step_hafnia_less_silica_eV": 1.927, "slab_gap_eV": 0.739, "highest_filled_state_shares": {"Si": 0.0, "O": 0.37, "Hf": 0.02, "Ag": 0.59, "V": 0.02}, "lowest_empty_state_shares": {"Si": 0.03, "O": 0.25, "Hf": 0.0, "Ag": 0.0, "V": 0.72}, "threshold_shift_V": -3.331, "largest_force_left_eV_per_angstrom": 0.8, "dopants": {"Ag": {"effective_coordination_number": 3.03, "oxygen_bond_angstrom": 2.275, "share_of_its_oxygens_on_Si": 0.5, "share_of_its_oxygens_on_Hf": 0.33}, "V": {"effective_coordination_number": 3.67, "oxygen_bond_angstrom": 1.705, "share_of_its_oxygens_on_Si": 0.31, "share_of_its_oxygens_on_Hf": 0.38}}, "Si_O_Si_bridges": 45, "oxygens_on_one_Si": 6, "O_O_bonds": 0}, "structure_from_the_learned_potentials": {"cell_angstrom": [10.5, 10.5, 29.0], "elements": "Si O Si O O Si Si O Si O O O O Si O Si O O O O Si O Si O O Si Si Si O O O O Si O O Si O O O Si O O O Si O Si O O O O O O O Si Si O O O O O O O Si Si Si O Si O O Si O O O Hf O O O Hf Hf O Hf O O O O O O O O O O Hf O O O Hf O O O Hf O O O O O Hf O O O Hf O Hf O Hf Hf O Hf O O O O O Hf Hf O Hf Hf O O O Hf O Hf Hf O O Hf O O O Hf O Hf Hf O O O Ag V V O O O O O O O O V O Ag V Ag Ag", "tags": "00001100011011111111101000011110101011010100110101001100111000000000110012211121221212212221111111212211222122122122121112221111221221122122211111111111111111111111", "positions_angstrom": [[4.75, 7.036, 8.544], [2.42, 5.132, 5.798], [0.911, 1.338, 6.063], [9.968, 1.146, 5.294], [8.415, 1.106, 11.881], [7.104, 5.41, 9.247], [4.015, 5.354, 6.176], [6.361, 6.863, 8.754], [9.177, 10.267, 5.727], [10.052, 8.129, 9.569], [5.872, 0.245, 11.642], [8.077, 5.046, 7.897], [4.529, 4.927, 12.079], [4.489, 0.73, 10.917], [9.648, 4.56, 12.238], [9.516, 8.613, 11.057], [3.229, 4.469, 9.967], [9.418, 7.306, 11.993], [4.562, 0.695, 9.284], [2.035, 8.728, 9.525], [1.794, 4.693, 9.281], [4.184, 5.686, 7.785], [3.107, 8.454, 10.734], [8.884, 2.545, 8.009], [4.571, 6.675, 5.388], [6.017, 2.934, 6.151], [1.333, 4.062, 6.392], [7.344, 0.279, 11.001], [2.598, 7.358, 11.827], [7.682, 5.764, 13.3], [3.466, 9.99, 11.263], [9.097, 10.41, 7.367], [0.474, 3.781, 11.774], [2.568, 8.235, 5.407], [4.407, 2.379, 11.149], [8.727, 3.839, 7.036], [10.376, 9.838, 11.748], [7.137, 1.029, 9.55], [7.56, 3.459, 5.946], [7.439, 6.011, 14.922], [10.188, 4.301, 6.398], [5.573, 2.465, 15.427], [1.618, 2.688, 5.557], [0.97, 7.788, 8.76], [1.424, 6.249, 8.966], [9.973, 0.904, 11.423], [4.386, 8.223, 7.484], [0.343, 2.146, 11.982], [6.209, 0.022, 7.403], [9.913, 0.85, 9.793], [0.701, 8.116, 7.225], [10.209, 9.089, 5.206], [0.626, 4.041, 10.177], [4.571, 3.991, 10.747], [6.171, 10.5, 5.773], [0.667, 1.459, 7.663], [8.002, 5.719, 10.544], [5.905, 4.396, 9.811], [4.296, 7.594, 9.981], [5.818, 1.536, 5.311], [7.659, 10.104, 5.197], [1.819, 3.884, 7.913], [4.148, 8.184, 5.861], [5.887, 1.155, 8.512], [1.2, 8.951, 5.921], [4.926, 4.071, 5.758], [9.696, 1.158, 8.253], [5.078, 9.391, 5.271], [1.75, 4.449, 12.504], [8.669, 5.84, 12.048], [1.77, 10.483, 5.933], [5.759, 2.565, 7.722], [3.777, 7.802, 16.676], [4.369, 2.573, 23.379], [0.369, 9.577, 21.791], [1.859, 0.794, 16.202], [9.625, 4.308, 19.036], [5.531, 9.48, 19.723], [7.035, 7.823, 22.276], [9.702, 6.714, 17.712], [4.372, 6.072, 23.378], [3.226, 0.824, 23.801], [3.175, 5.988, 14.151], [5.668, 7.822, 23.748], [8.381, 7.294, 15.356], [0.371, 6.075, 21.79], [5.619, 9.576, 21.792], [6.99, 6.347, 18.068], [0.416, 4.323, 23.745], [8.145, 2.573, 21.987], [8.147, 6.074, 21.985], [0.153, 2.539, 19.612], [3.811, 9.932, 18.83], [6.84, 7.84, 20.173], [4.068, 4.761, 19.7], [5.652, 5.896, 19.663], [7.575, 2.42, 17.809], [1.373, 4.413, 20.145], [8.475, 4.323, 23.798], [0.224, 6.124, 19.597], [5.616, 2.574, 21.792], [3.227, 7.824, 23.8], [1.535, 0.792, 20.049], [6.84, 9.543, 18.193], [0.366, 2.572, 21.788], [9.621, 2.572, 23.375], [3.225, 4.324, 23.803], [9.181, 0.782, 15.202], [5.667, 4.322, 23.748], [9.623, 9.572, 23.379], [9.5, 7.825, 19.962], [9.62, 6.072, 23.376], [0.419, 0.824, 23.747], [7.769, 4.368, 18.032], [1.784, 4.324, 22.274], [2.897, 9.574, 21.988], [2.71, 4.46, 18.412], [5.619, 6.073, 21.791], [1.398, 9.546, 18.083], [7.078, 4.531, 20.049], [4.325, 1.835, 17.839], [8.477, 0.825, 23.803], [4.371, 9.574, 23.377], [7.034, 0.823, 22.277], [6.689, 0.65, 20.145], [2.847, 8.062, 18.406], [8.095, 7.926, 18.511], [3.392, 4.008, 16.535], [2.894, 2.574, 21.99], [2.898, 6.072, 21.988], [2.571, 0.883, 18.109], [5.667, 0.825, 23.75], [1.784, 0.823, 22.273], [10.474, 0.063, 16.429], [4.429, 7.601, 19.514], [8.146, 9.574, 21.994], [1.786, 7.823, 22.274], [0.306, 5.942, 15.195], [8.477, 7.821, 23.802], [0.418, 7.825, 23.746], [7.033, 4.323, 22.274], [4.138, 8.576, 13.989], [0.15, 9.622, 19.728], [8.044, 0.739, 18.65], [9.41, 0.814, 20.151], [5.897, 6.455, 15.055], [1.529, 7.894, 20.123], [2.944, 10.011, 14.946], [2.998, 5.739, 12.635], [10.043, 7.107, 15.962], [5.721, 4.287, 17.69], [9.306, 9.593, 18.003], [1.758, 2.718, 18.37], [8.008, 9.279, 10.765], [10.106, 1.484, 17.889], [6.026, 9.139, 15.698], [1.779, 6.219, 18.207], [7.926, 4.77, 15.868], [4.848, 3.108, 16.767], [0.289, 8.629, 15.702], [7.748, 8.663, 8.356], [4.943, 7.977, 15.332], [8.702, 2.838, 15.236], [6.9, 0.633, 15.419]]}, "structure_after_r2SCAN": {"cell_angstrom": [10.5, 10.5, 29.0], "elements": "Si O Si O O Si Si O Si O O O O Si O Si O O O O Si O Si O O Si Si Si O O O O Si O O Si O O O Si O O O Si O Si O O O O O O O Si Si O O O O O O O Si Si Si O Si O O Si O O O Hf O O O Hf Hf O Hf O O O O O O O O O O Hf O O O Hf O O O Hf O O O O O Hf O O O Hf O Hf O Hf Hf O Hf O O O O O Hf Hf O Hf Hf O O O Hf O Hf Hf O O Hf O O O Hf O Hf Hf O O O Ag V V O O O O O O O O V O Ag V Ag Ag", "tags": "00001100011011111111101000011110101011010100110101001100111000000000110012211121221212212221111111212211222122122122121112221111221221122122211111111111111111111111", "positions_angstrom": [[4.75, 7.036, 8.544], [2.42, 5.132, 5.798], [0.911, 1.338, 6.063], [9.968, 1.146, 5.294], [8.391, 1.146, 11.842], [7.112, 5.419, 9.243], [4.015, 5.354, 6.176], [6.361, 6.863, 8.754], [9.177, 10.267, 5.727], [10.062, 8.2, 9.53], [5.846, 0.249, 11.593], [8.077, 5.046, 7.897], [4.493, 5.012, 12.088], [4.457, 0.775, 10.91], [9.663, 4.566, 12.149], [9.551, 8.657, 11.043], [3.26, 4.508, 9.935], [9.541, 7.314, 11.907], [4.552, 0.731, 9.269], [2.071, 8.741, 9.442], [1.81, 4.7, 9.282], [4.184, 5.686, 7.785], [3.088, 8.471, 10.716], [8.884, 2.545, 8.009], [4.571, 6.675, 5.388], [6.017, 2.934, 6.151], [1.333, 4.062, 6.392], [7.334, 0.284, 10.996], [2.413, 7.357, 11.688], [7.626, 5.881, 13.02], [3.406, 10.044, 11.196], [9.097, 10.41, 7.367], [0.506, 3.792, 11.757], [2.568, 8.235, 5.407], [4.385, 2.42, 11.137], [8.727, 3.839, 7.036], [10.395, 9.878, 11.727], [7.143, 1.013, 9.526], [7.56, 3.459, 5.946], [7.55, 6.144, 14.649], [10.188, 4.301, 6.398], [5.82, 2.69, 14.306], [1.618, 2.688, 5.557], [0.97, 7.788, 8.76], [1.398, 6.242, 8.933], [9.962, 0.94, 11.448], [4.386, 8.223, 7.484], [0.375, 2.165, 11.949], [6.209, 0.022, 7.403], [9.901, 0.873, 9.795], [0.701, 8.116, 7.225], [10.209, 9.089, 5.206], [0.656, 4.019, 10.152], [4.564, 4.039, 10.792], [6.171, 10.5, 5.773], [0.667, 1.459, 7.663], [8.135, 5.783, 10.402], [5.92, 4.439, 9.855], [4.3, 7.614, 9.974], [5.818, 1.536, 5.311], [7.659, 10.104, 5.197], [1.819, 3.884, 7.913], [4.148, 8.184, 5.861], [5.887, 1.155, 8.512], [1.2, 8.951, 5.921], [4.926, 4.071, 5.758], [9.696, 1.158, 8.253], [5.078, 9.391, 5.271], [1.791, 4.472, 12.444], [8.751, 5.88, 11.919], [1.77, 10.483, 5.933], [5.759, 2.565, 7.722], [4.005, 8.139, 16.035], [4.672, 2.809, 22.75], [0.672, 9.813, 21.162], [2.155, 0.724, 15.313], [9.988, 4.494, 18.447], [5.75, 9.735, 19.088], [7.338, 8.059, 21.648], [9.969, 6.867, 17.082], [4.674, 6.308, 22.749], [3.529, 1.06, 23.172], [3.028, 6.142, 14.139], [5.971, 8.058, 23.12], [8.459, 7.488, 14.959], [0.674, 6.311, 21.162], [5.922, 9.812, 21.164], [7.237, 6.471, 17.477], [0.719, 4.559, 23.117], [8.448, 2.809, 21.359], [8.45, 6.31, 21.357], [0.616, 2.738, 18.982], [4.025, 10.205, 18.215], [7.149, 8.102, 19.53], [4.539, 5.113, 18.591], [5.987, 6.255, 19.119], [8.462, 2.562, 17.213], [1.768, 4.684, 19.477], [8.778, 4.56, 23.17], [0.55, 6.337, 18.978], [5.919, 2.811, 21.163], [3.53, 8.06, 23.171], [1.847, 0.956, 19.473], [7.046, 9.708, 17.534], [0.669, 2.808, 21.159], [9.923, 2.808, 22.747], [3.527, 4.56, 23.175], [9.497, 0.92, 14.524], [5.969, 4.558, 23.119], [9.926, 9.809, 22.75], [9.795, 8.053, 19.282], [9.923, 6.308, 22.747], [0.722, 1.061, 23.119], [8.073, 4.486, 17.554], [2.087, 4.56, 21.646], [3.2, 9.81, 21.36], [3.025, 4.736, 17.569], [5.922, 6.309, 21.162], [1.665, 9.644, 17.393], [7.312, 4.717, 19.432], [4.525, 1.645, 16.511], [8.78, 1.062, 23.174], [4.674, 9.81, 22.749], [7.337, 1.06, 21.649], [6.923, 0.903, 19.48], [3.116, 8.276, 17.824], [8.365, 8.116, 17.858], [3.764, 4.213, 15.784], [3.197, 2.81, 21.361], [3.201, 6.309, 21.36], [2.746, 1.024, 17.278], [5.97, 1.061, 23.121], [2.086, 1.059, 21.645], [10.774, 0.126, 15.733], [4.709, 7.885, 18.947], [8.449, 9.81, 21.366], [2.088, 8.06, 21.646], [0.313, 5.987, 14.508], [8.78, 8.057, 23.174], [0.721, 8.061, 23.118], [7.336, 4.56, 21.646], [4.395, 8.27, 13.2], [0.471, 9.88, 19.08], [8.302, 0.868, 18.098], [9.73, 1.072, 19.453], [5.992, 6.486, 14.854], [1.83, 8.11, 19.5], [3.166, 9.874, 14.064], [2.953, 5.836, 12.619], [10.196, 7.207, 15.339], [6.239, 3.796, 16.841], [9.546, 9.805, 17.353], [2.378, 2.91, 17.886], [8.017, 9.289, 10.767], [11.047, 1.452, 17.27], [6.217, 9.314, 14.812], [2.038, 6.485, 17.504], [8.243, 4.925, 15.44], [5.122, 3.094, 15.776], [0.494, 8.672, 14.99], [7.776, 8.646, 8.407], [5.158, 8.077, 14.715], [8.929, 2.975, 14.707], [7.128, 0.84, 14.645]]}, "run_times": ["melt and quench of 2 cells with the learned potential PET-MAD, 64 runs (164 atoms): 2,254 to 5,257 s each on 4 vCPUs (AMD EPYC, Intel Xeon).", "r²SCAN relaxation, 126 runs (164 atoms): 85 to 1,202 s each on 16 vCPUs (AMD EPYC, Intel Xeon).", "HSE06 single point, 4 runs (164 atoms): 884 to 1,703 s each on 16 vCPUs (Intel Xeon)."]}